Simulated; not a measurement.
{"property": "migration barrier of a dopant or an impurity", "host": "Al2O3", "host_structure": "θ-phase", "guest": "Be", "defect": "interstitial Be", "charge": 2, "unpaired_electrons": 0, "choice_of_charge": "Only this charge was tried. It needn't be the stable one at a given Fermi level.", "definition": "The highest point of the lowest path that was found on which the guest can travel without end in at least one direction, counted from the defect's lowest form (a form is a relaxed local minimum), at a fixed charge and spin. As for diffusion in equilibrium, the path needn't pass through that form, though a guest that starts there has to get out of it first. The guest may take a host atom's site while that atom stays beside it (within 3.3 Å for the lowest form, unless the path has a lower one, and about 4.7 Å on the way, or 0.3 Å more in the larger cell). It leaves out the energy to form the defect, and any trapping at others.", "method": "Plane-wave PAW DFT in our DFT code, on the host's r²SCAN lattice, with the supercell fixed and all atoms free. Forms were relaxed from many starts and joined by climbing-image elastic bands, in r²SCAN at 420 eV, in 100 sites with one mean-value k-point. The search then went on from its low forms and hops in 240 sites with the Γ point. In all it took 142 relaxations and 126 bands in r²SCAN. r²SCAN's barrier is from single points on the deciding structures, at 520 eV with one mean-value k-point. HSE06's adds to each of those the change from r²SCAN to HSE06 in the 100-site cell, where both relaxed the forms and the bands. HSE06 had no search of its own. The barrier has no spin polarisation. Single points at 420 eV, with the searches' k-points, then tested the lowest form and the highest saddle against r²SCAN's triplet and, if that lay under 2.5 eV above, against a start with opposite spins. Warnings about magnetism can come from those. A charged cell has a uniform background, and no correction, which would nearly cancel in a barrier. There is no zero-point, thermal, spin–orbit or added dispersion term.", "known_errors": "Against measured barriers of interstitials, r²SCAN missed 13 in covalent semiconductors, mostly silicon, by 0.11 eV on average (at worst 0.75 too low); 5 of H, Li and He in TiO₂, SnO₂ and In₂O₃ by 0.42 eV on average (at worst 1.15 too low); and 10 loosely measured ones, most in nitrides, by 0.43 eV on average (at worst 1.15 too low). HSE06 did about as well. None was of a halogen or in HfO₂, ZrO₂ or Al₂O₃, and a measured barrier can include trapping or be along a harder direction. The search can miss a lower form or path. A second one, with other random starts and twice the effort, moved 3 of 97 barriers by over 0.1 eV. VASP, on the same structures, came within 0.02 eV of 18 r²SCAN barriers of closed-shell defects in hosts with a gap, on average, and 0.11 at worst.", "migration_barrier_eV": {"r2SCAN": 0.85, "HSE06": 0.8}, "r2SCAN_barrier_is_for_travel": "along [0 1 0]", "directions": {"about": "These are r²SCAN's as relaxed, and those by extent count from form A. Directions and planes are in the conventional cell, and stand for their equivalents, which together may span more dimensions than one path does. All but the lowest had a lighter search, and so are upper bounds.", "r2SCAN_barriers_by_extent_of_travel_eV": {"along [0 1 0]": 0.85, "within the (2 0 -1) plane": 1.4, "in all three dimensions": 1.54}}, "path": {"about": "Structures and energies here are r²SCAN's as relaxed, before the final single points, and energies count from form A. A letter stands for all of a form's copies by symmetry, and a hop may be taken either way. Up to five of the lowest forms are listed, with those on the path. Other atoms than those named may lie well off their sites.", "forms": {"A": {"r2SCAN_energy_eV": 0.0, "is": "Be between the sites. Nearest to the guest are 4 O at 1.58 to 1.75 Å."}, "B": {"r2SCAN_energy_eV": 0.05, "is": "Be between the sites. Nearest to the guest are 4 O at 1.62 to 1.72 Å."}, "C": {"r2SCAN_energy_eV": 0.51, "is": "Be between the sites. Nearest to the guest are 4 O at 1.56 to 1.70 Å."}, "D": {"r2SCAN_energy_eV": 0.52, "is": "Be between the sites, with a displaced Al atom 2.9 Å from it. Nearest to the guest are 4 O at 1.55 to 1.74 Å."}, "E": {"r2SCAN_energy_eV": 0.55, "is": "Be 0.7 Å from a site of Al, with a displaced Al atom 2.3 Å from it. Nearest to the guest are 3 O at 1.50 to 1.60 Å."}, "F": {"r2SCAN_energy_eV": 0.56, "is": "Be between the sites. Nearest to the guest are 4 O at 1.53 to 1.68 Å."}, "G": {"r2SCAN_energy_eV": 0.56, "is": "Be between the sites, with a displaced Al atom 2.5 Å from it. Nearest to the guest are 4 O at 1.56 to 1.77 Å."}, "H": {"r2SCAN_energy_eV": 0.74, "is": "Be between the sites. Nearest to the guest are 4 O at 1.54 to 1.77 Å."}}, "hops": [{"hop": 1, "between": ["C", "F"], "largest_moves": "Be by 0.9 Å", "r2SCAN_energies_along_it_eV": [0.51, 0.63, 0.74, 0.66, 0.56]}, {"hop": 2, "between": ["C", "H"], "largest_moves": "Al by 1.0 Å and Be by 0.9 Å", "r2SCAN_energies_along_it_eV": [0.51, 0.7, 0.71, 0.85, 0.74], "is_the_highest": true}, {"hop": 3, "between": ["G", "H"], "largest_moves": "Al by 0.8 Å", "r2SCAN_energies_along_it_eV": [0.56, 0.66, 0.8, 0.79, 0.74]}], "a_sequence_of_hops_that_repeats": [1, 1, 2, 3, 3, 2], "at_the_highest_saddle": "Nearest to the guest are 3 O at 1.52 to 1.69 Å and 2 O at 2.03 to 2.05 Å.", "r2SCAN_top_of_the_lowest_path_found_that_passes_through_A_as_relaxed_eV": 0.89}, "r2SCAN_as_relaxed_by_sites_in_the_supercell_eV": {"100": 0.83, "240": 0.85, "100, for the larger cell's form and saddle": 0.82}, "structures": {"about": "The cells are the host's r²SCAN ones. The atoms are those within 4.5 Å of the guest, in Å from it, as r²SCAN relaxed them. The saddle needn't lie beside the lowest form.", "space_group": "C2/m (12)", "conventional_cell_ang": [[11.807, 0.0, 0.0], [0.0, 2.909, 0.0], [-1.365, 0.0, 5.451]], "supercell_ang": [[2.729, 8.728, -10.903], [2.729, -8.728, -10.903], [-13.171, 0.0, 5.451]], "lowest_form": ["Be 0.00 0.00 0.00", "O -1.30 0.00 0.89", "O 1.00 1.29 -0.06", "O 1.00 -1.29 -0.06", "O -0.52 0.00 -1.67", "Al 1.63 0.00 -1.45", "Al -2.11 0.00 -0.76", "Al 1.52 -1.46 1.67", "Al 1.52 1.46 1.67", "O 2.44 0.00 1.91", "O 0.15 -1.43 2.81", "O 0.15 1.43 2.81", "Al -1.69 1.50 2.22", "Al -1.69 -1.50 2.22", "O -2.81 -1.54 -0.96", "O -2.81 1.54 -0.96", "O 1.53 1.44 -2.60", "O 1.53 -1.44 -2.60", "O -1.36 2.90 1.06", "O -1.36 -2.90 1.06", "O 3.30 0.00 -0.90", "O -0.47 2.87 -1.86", "O -0.47 -2.87 -1.86", "Al 1.35 2.94 -1.27", "Al 1.35 -2.94 -1.27", "Al -1.79 2.93 -0.64", "Al -1.79 -2.93 -0.64", "Al -0.35 1.49 -3.24", "Al -0.35 -1.49 -3.24", "O -1.84 0.00 3.49", "Al 0.00 0.00 4.19", "O -3.50 1.44 1.83", "O -3.50 -1.44 1.83", "O 2.40 2.93 1.86", "O 2.40 -2.93 1.86", "O -0.03 0.00 -4.30", "O 3.17 2.87 -0.90", "O 3.17 -2.87 -0.90", "O -2.18 1.44 -3.54", "O -2.18 -1.44 -3.54", "O 1.03 4.34 -0.12", "O 1.03 -4.34 -0.12"], "highest_saddle": ["Be 0.00 0.00 0.00", "O 0.21 -1.10 -1.03", "O -1.63 0.37 -0.19", "O 1.40 0.33 0.90", "O 0.44 1.73 -0.97", "O -0.59 -1.03 1.67", "Al -1.63 0.41 1.60", "Al 2.06 0.97 -0.60", "Al -1.60 -1.17 -1.47", "O -0.62 1.82 1.81", "Al 1.27 -1.14 2.15", "Al -1.54 1.83 -1.43", "Al 1.20 -2.51 -0.77", "O -1.42 0.36 -2.72", "Al 1.20 1.85 2.18", "O 1.57 -2.53 0.95", "O -1.94 -2.55 -0.26", "Al -1.53 -2.54 1.44", "O 2.59 0.33 -2.11", "O 1.08 0.35 3.44", "Al 1.11 3.36 -0.76", "O 1.54 3.25 0.95", "O -1.81 3.25 -0.25", "Al -1.52 3.30 1.48", "O 0.80 -1.12 -3.69", "Al -0.12 0.34 -3.97", "O -2.87 0.36 2.79", "O -1.45 -2.57 -2.77", "O 2.49 -2.54 -2.02", "O 3.73 1.68 -0.21", "O -3.42 -1.07 -1.99", "O 0.25 -3.97 -1.05", "O 3.98 -1.08 -0.27", "O 0.81 1.81 -3.69", "O 3.09 -1.07 2.68", "O -3.39 1.79 -1.96", "O -0.58 -3.98 1.75", "O 1.10 -2.54 3.44", "O 3.05 1.78 2.69", "Al 2.64 -1.12 -3.40", "O -1.40 3.24 -2.73"]}, "warnings_in_any_run_including_those_set_aside": {"cutoff_below_recommended": "The cutoff of 420 eV is below the recommended 500 eV.", "neb_end_point": "The first end point is at least 0.046 eV higher than another geometry on the same side of the energy maximum, so the barrier from this end point is underestimated.", "barrier_in_doubt": "The path is highest at an end point, so it has no barrier, to the accuracy of force_tolerance.", "lost_moment": "An atom or the cell lost its initial magnetic moment."}, "run_times": ["a first look at one charge, with several r²SCAN relaxations side by side, in our DFT code (101 atoms): 99 s on 16 vCPUs (AMD EPYC).", "a stretch of the search, which is many r²SCAN relaxations and elastic bands, in our DFT code, 2 runs (101 to 241 atoms): 3,259 to 6,040 s each on 16 vCPUs (AMD EPYC).", "r²SCAN single point, in our DFT code, 2 runs (101 atoms): 11 to 13 s each on 16 vCPUs (AMD EPYC).", "r²SCAN single point, at the higher cutoff and on the finer mesh, in our DFT code, 6 runs (241 atoms): 28 to 35 s each on 16 vCPUs (AMD EPYC).", "relaxations in r²SCAN and then in HSE06, in our DFT code, 2 runs (101 atoms): 50 to 56 s each on 16 vCPUs (AMD EPYC).", "elastic bands in r²SCAN and then in HSE06, with their ends' relaxations, in our DFT code, 4 runs (101 atoms): 160 to 229 s each on 16 vCPUs (AMD EPYC).", "HSE06 single point, in our DFT code (101 atoms): 34 s on 16 vCPUs (AMD EPYC).", "r²SCAN single points that test a closed shell against spin-polarised states, in our DFT code, 3 runs (101 to 241 atoms): 28 to 86 s each on 16 vCPUs (AMD EPYC)."]}